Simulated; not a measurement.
{"formula": "TlCaAcCl6", "space_group": "P-31c", "property": "electric field gradients and quadrupole couplings", "method": {"name": "r²SCAN+rVV10", "program": "dft", "known_error": "In our tests on 74 crystals, 83 quadrupole couplings of various elements lay typically 10% from the measured ones, and within 25% four times in five, though small ones can be far off."}, "notes": ["The gradients are for atoms at rest. Vzz is the tensor's principal value of largest size. A coupling is the size of eQVzz/h, for the isotope's tabulated quadrupole moment Q (Stone, IAEA, INDC(NDS)-0833, 2021).", "Spin–orbit coupling is left out, which can move the gradients at and beside Tl. In our tests it moved some heavy elements' by next to nothing, and Bi's in Bi₂Se₃ by over half.", "We haven't compared a gradient at Tl and Ac with measurement, so the known error doesn't cover it.", "The remaining notes are on the crystal's structure and ground state.", "Without spin–orbit coupling, the gap in r²SCAN+rVV10 of a halide of Tl or Pb is typically about 10% too narrow.", "With spin–orbit coupling a gap in r²SCAN+rVV10 is usually too narrow, so it needn't be nearer the real one than the gap without."], "values": {"sites": {"Tl": {"Vzz_1e21_V_per_m2": 2.96, "asymmetry": 0.0}, "Ca": {"Vzz_1e21_V_per_m2": 0.33, "asymmetry": 0.0, "isotope": "43Ca", "quadrupole_coupling_size_MHz": 0.328, "highest_NQR_line_MHz": 0.07}, "Ac": {"Vzz_1e21_V_per_m2": 13.2, "asymmetry": 0.0}, "Cl": {"Vzz_1e21_V_per_m2": -3.03, "asymmetry": 0.18, "Vzz_axis": "at 79° to its shortest bond (to Ca)", "isotope": "35Cl", "quadrupole_coupling_size_MHz": 5.98, "highest_NQR_line_MHz": 3.01}}}, "structure": {"cell": {"a": 7.422, "c": 12.623}, "sites": [["Tl", "2b", 0, 0, 0], ["Ca", "2c", "1/3", "2/3", 0.25], ["Ac", "2d", "2/3", "1/3", 0.25], ["Cl", "12i", 0.016, 0.3751, 0.1292]], "relaxed_in": "r²SCAN+rVV10", "starting_structure": "a calculated one from the Alexandria database"}, "ground_state": {"method": "r²SCAN+rVV10", "program": "dft", "energy_above_hull_meV_per_atom": 109, "magnetic_order": "none"}, "notes_on_the_results": {"notes": ["By Löwdin's projections, Cl's p orbital along the axis of Vzz holds 1.86 electrons, and the two across it 1.80 each on average. These counts move charge from anions to cations, so they compare only between sites with like neighbours, and to about 0.03 electron. In our tests an imbalance of under 0.2 electron followed the gradient poorly."]}, "run_times": {"this_property": ["r²SCAN+rVV10 single point with electric field gradients (18 atoms, 75 k-points): 15 s on 16 vCPUs (Intel Xeon).", "r²SCAN+rVV10 single point (18 atoms, 75 k-points): 26 s on 16 vCPUs (Intel Xeon).", "Together these used 11 vCPU-minutes."]}}